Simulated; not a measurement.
{"formula": "BaSr2SnO5", "space_group": "Immm", "property": "phonon spectrum", "method": {"name": "harmonic phonons by finite displacements in r²SCAN", "program": "Our DFT code for the forces and phonopy 4.13 for the interpolation, with our own scripts for the force constants and sums", "known_error": "In our tests of r²SCAN, 11 of 136 crystals with a measured structure had an imaginary mode, and in 7 crystals whose lowest mode was at 20i to 73i cm⁻¹, VASP's lay within 9 cm⁻¹ of it."}, "notes": ["The force constants are from frozen waves at 12 distinct wavevectors, on a superlattice that is at least 14 Å across.", "The LO–TO splitting is from Born charges and ε∞ found by perturbation theory in our DFT code with r²SCAN.", "The optical frequencies at Γ are without the shift of the longitudinal modes.", "The zone's boundary is listed only where a wave doubles the cell.", "The dispersion's lines are in the reciprocal axes of the conventional cell, and run from Γ up to the wave that doubles the primitive cell. At ζ = 0 the longitudinal modes have their shift for that direction.", "A negative frequency is an imaginary one.", "Wavevectors q are in the reciprocal axes of the conventional cell.", "The values leave out spin–orbit coupling.", "The remaining notes are on the crystal's structure and ground state.", "The gap in r²SCAN is typically 20 to 30% too narrow, by our tests."], "caution": "Some of these results are doubtful; see the notes after them.", "values": {"has_imaginary_modes": true, "most_imaginary_frequency_cm-1": -70, "most_imaginary_at": "q = (1/2, 0, 1/2)", "highest_frequency_cm-1": 770, "optical_frequencies_at_gamma_cm-1": [39, 81, 93, 123, 129, 140, 142, 176, 179, 192, 200, 242, 256, 259, 267, 282, 295, 346, 392, 450, 483, 547, 587, 726], "highest_longitudinal_frequency_at_gamma_cm-1": 770, "frequencies_at_zone_boundary_cm-1": {"q = (1/2, 0, 1/2)": [-70, 72, 75, 93, 110, 113, 122, 132, 149, 149, 163, 184, 209, 213, 247, 258, 264, 309, 324, 338, 405, 409, 433, 488, 526, 549, 759], "q = (0, 0, 1)": [31, 59, 80, 85, 87, 99, 105, 121, 143, 145, 164, 193, 195, 200, 227, 234, 256, 270, 289, 315, 413, 425, 431, 500, 586, 621, 726], "q = (0, 1/2, 1/2)": [33, 62, 75, 83, 101, 114, 142, 144, 149, 151, 161, 206, 211, 216, 232, 237, 249, 270, 301, 334, 363, 403, 513, 517, 558, 592, 726], "q = (1/2, 1/2, 0)": [59, 69, 75, 77, 111, 118, 136, 149, 156, 173, 177, 179, 185, 227, 244, 247, 302, 304, 320, 368, 377, 395, 488, 501, 506, 531, 758]}, "dispersion_cm-1": {"(ζ, 0, 0)": {"ζ = 0": [0, 0, 0, 66, 81, 93, 123, 129, 140, 172, 176, 179, 192, 199, 242, 256, 259, 282, 295, 346, 392, 424, 450, 483, 547, 587, 770], "ζ = 1/2": [-64, 71, 75, 94, 107, 112, 119, 144, 144, 146, 167, 179, 191, 226, 250, 262, 266, 308, 324, 335, 406, 408, 433, 488, 527, 547, 759], "ζ = 1": [31, 59, 80, 85, 87, 99, 105, 121, 143, 145, 164, 193, 195, 200, 227, 234, 256, 270, 289, 315, 413, 425, 431, 500, 586, 621, 726]}, "(0, ζ, 0)": {"ζ = 0": [0, 0, 0, 39, 93, 100, 123, 129, 142, 170, 179, 189, 192, 199, 242, 256, 259, 267, 295, 346, 363, 392, 450, 547, 586, 587, 726], "ζ = 1/2": [32, 63, 73, 87, 100, 114, 131, 142, 150, 154, 176, 190, 216, 219, 230, 243, 245, 271, 300, 336, 360, 401, 513, 523, 551, 596, 726], "ζ = 1": [31, 59, 80, 85, 87, 99, 105, 121, 143, 145, 164, 193, 195, 200, 227, 234, 256, 270, 289, 315, 413, 425, 431, 500, 586, 621, 726]}, "(0, 0, ζ)": {"ζ = 0": [0, 0, 0, 39, 81, 103, 123, 129, 140, 142, 176, 179, 192, 199, 256, 259, 260, 267, 282, 314, 392, 450, 452, 483, 587, 615, 726], "ζ = 1/2": [31, 40, 53, 77, 80, 109, 112, 120, 132, 142, 170, 178, 196, 209, 240, 249, 257, 269, 285, 314, 400, 436, 444, 494, 587, 618, 726], "ζ = 1": [31, 59, 80, 85, 87, 99, 105, 121, 143, 145, 164, 193, 195, 200, 227, 234, 256, 270, 289, 315, 413, 425, 431, 500, 586, 621, 726]}}, "density_of_states": {"bin_width_cm-1": 40, "percent_of_modes": [1, 9, 12, 12, 11, 9, 7, 7, 4, 5, 3, 2, 4, 5, 2, 0, 0, 0, 3, 0], "percent_imaginary": 0.5}, "mean_frequency_cm-1": null, "zero_point_energy_meV_per_atom": null, "vibrational_entropy_J_per_K_mol_atoms": null, "isochoric_heat_capacity_J_per_K_mol_atoms": null}, "structure": {"cell": {"a": 4.035, "b": 6.058, "c": 11.865}, "sites": [["Ba", "2a", 0, 0, 0], ["Sr", "4j", 0.5, 0, 0.2845], ["Sn", "2c", 0.5, 0.5, 0], ["O", "2d", 0.5, 0, 0.5], ["O", "8l", 0, 0.237, 0.3716]], "relaxed_in": "r²SCAN", "starting_structure": "a calculated one from the Alexandria database"}, "ground_state": {"method": "r²SCAN", "program": "our DFT code", "energy_above_hull_meV_per_atom": 14, "magnetic_order": "none"}, "notes_on_the_results": {"notes": ["There are imaginary modes at 2 of the 12 wavevectors that were calculated. The lowest calculated mode is 70i cm⁻¹ at q = (1/2, 0, 1/2). It has 100% of its kinetic energy on O. O moves furthest. So the crystal would distort at 0 K, unless zero-point motion prevents it. Heat can make such a structure stable, which harmonic phonons can't show.", "The sums over the modes don't count as values, since they need every mode to be real. With every imaginary mode, which is 0.5% of all, taken as a real one of the same size, the sums over the zone give a mean frequency of 264 cm⁻¹, a zero-point energy of 49.1 meV per atom, and at 298 K an entropy of 26.9 and a heat capacity of 21.2 J/(K·mol of atoms). The lowest gap in the spectrum runs from 621 to 726 cm⁻¹."]}, "run_times": {"this_property": ["Our DFT code, r²SCAN single point, 13 runs (9 atoms, 128 k-points): 10 to 19 s each on 4 vCPUs (AMD EPYC), summing to 3.6 min.", "Our DFT code, r²SCAN single point, 81 runs: from 7 s (18 atoms, 64 k-points) to 24 s (36 atoms, 32 k-points) on 16 vCPUs (AMD EPYC), summing to 22 min.", "Our DFT code, r²SCAN DFPT permittivity and Born charges with their ground state (9 atoms, 64 k-points, further k-points of its own for the field's response): 21 s on 4 vCPUs (AMD EPYC).", "phonopy, phonon spectrum and thermal properties from given force constants (9 atoms): 5 s on 4 vCPUs (AMD EPYC).", "phonopy, phonon density of states from given force constants (9 atoms): 3 s on 4 vCPUs (AMD EPYC).", "phonopy, phonon dispersion from given force constants (9 atoms): 2 s on 4 vCPUs (AMD EPYC).", "Together these used 6.0 vCPU-hours."]}}